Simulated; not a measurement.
{"material": "SrHfO₃/KTa₀.₂₅Nb₀.₇₅O₃ on Ba₀.₅Ca₀.₅HfO₃(001)", "family": "junctions of perovskite oxides", "design": {"substrate": "Ba0.5Ca0.5HfO3", "face": "001", "first": "SrHfO3", "second": "KTa0.25Nb0.75O3"}, "junction": "SrHfO₃/KTa₀.₂₅Nb₀.₇₅O₃ on Ba₀.₅Ca₀.₅HfO₃(001)", "structure": "perovskite", "substrate": "Ba₀.₅Ca₀.₅HfO₃", "face": "(001)", "method": {"program": "dft", "version": "0.2.0 for most permittivities and relaxations of superlattices", "settings": "PAW at 520 eV. Each layer is relaxed in r²SCAN as a strained bulk crystal. Its band edges are those of a dielectric-dependent hybrid, which is PBE0 with its share of exact exchange set once to the inverse of the layer's electronic permittivity in r²SCAN. r²SCAN adds the shifts from a finer k-mesh and from spin–orbit coupling. The potentials at the atoms of an r²SCAN superlattice line up the two layers, whose middles are held while the interfaces relax, and the barriers are the mean of its two interfaces'."}, "check_against_measurements": {"summary": "The barrier for holes was compared with five measured junctions (Schafranek et al., 2011; Treske et al., 2015; Baniecki et al., 2017; Kim et al., 2019; Hoffmann et al., 2026), which are too few for a verdict. Two of the five are photoemission values that their authors think 0.3 and 0.4 eV too small, and two more junctions were left out since laboratories disagree. Its mean error was 0.58 eV in a value, more than the measured values' mean size of 0.34 eV, and 0.43 eV in a change between two junctions, which beats predicting no change (0.73 eV) only through one of the five. Two barriers calculated as 1.1 eV were measured as 0.16 and 0.30 eV, and one calculated as −0.54 eV as 0.15 eV. HSE06, which hadn't been chosen beforehand, did better on the same five, with 0.37 eV in a value and 0.16 eV in a change. The barrier for electrons did worse than predicting no change, with a mean error of 1.2 eV on six junctions, whose values were derived from valence offsets and gaps, or from tunnelling fits that their authors call underestimates (Kim et al., 2017 and 2019; Cho et al., 2021). Alloys and the gaps are unchecked.", "properties": {"barrier for holes": {"bar": "missed, with too few cases, an error in a change of 0.43 eV, against a bar of 0.35 and 0.73 for predicting no change, and an error in a value of 0.58 eV, against a bar of 0.17", "least_change_taken_as_resolved": "0.75 eV"}}, "failed": {"barrier for electrons": "an error in a change of 0.83 eV, against a bar of 0.13 and 0.27 for predicting no change"}}, "warnings": "An alloy is one small ordered cell, the interfaces are undoped, and the atoms don't vibrate. Whether a layer could be grown, or would relax its strain, separate or take another structure, is untested. Each bulk layer keeps a centre of inversion, so a ferroelectric is calculated unpolarised. The superlattice's free planes can polarise. In five junctions with a titanate, barring their moves in the plane changed the r²SCAN line-up by up to 0.05 eV. Relaxed in the DFT code's r²SCAN, eleven alloys' lattice constants lay from 0.1% below to 0.8% above the interpolated ones, so an alloy's strains can be out by that much. Two B cations in equal amounts are in rock-salt order, whose gap may be far from a random alloy's. The layers share an AO plane at one interface and a BO₂ plane at the other, and the barriers are the mean of the two. Those planes leave no charge even where the cations' valences differ, so any electron gas is left out.", "definitions": "The barrier for electrons is the second layer's conduction edge less the first's, and that for holes is the first's valence edge less the second's. Of the four methods, the last is the result, and the only one that the check against measurements speaks of. The substrate only sets the lattice in the plane. Strain is positive under tension, against a lattice that in an alloy is interpolated linearly between calculated ones.", "barriers_from_the_first_layer_into_the_second_eV": {"r²SCAN": {"electrons": -2.627, "holes": -0.273}, "HSE06": {"electrons": -2.769, "holes": -0.339}, "dielectric-dependent hybrid": {"electrons": -2.943, "holes": -0.721}, "that hybrid with spin–orbit coupling": {"electrons": -2.905, "holes": -0.675}}, "calculated_alignment": "straddling (type I)", "layers": [{"material": "SrHfO₃", "is_an_ordered_model_of_an_alloy": false, "strains_along_the_cell_vectors_in_the_plane_percent": [-0.1, -0.1], "principal_strains_in_the_plane_percent": [-0.1, -0.1], "strain_along_the_growth_percent": -0.03, "mean_bonds_A": {"Hf–O": 2.081}, "mean_B_O_B_angles_degrees": {"in the plane": 157.8, "across the plane": 157.5}, "electronic_permittivity_r2scan": 4.08, "share_of_exact_exchange": 0.245, "orbitals_of_the_edges_r2scan": {"valence": {"O 2p": 0.979, "Hf 5p": 0.009, "Hf 4f": 0.009}, "conduction": {"O 2p": 0.023, "Hf 5d": 0.977}}, "gap_eV": {"r²SCAN": 4.756, "HSE06": 5.837, "dielectric-dependent hybrid": 6.537, "that hybrid with spin–orbit coupling": 6.433}, "structure_before_relaxing_A": {"symbols": ["O", "O", "O", "O", "O", "O", "O", "O", "O", "O", "O", "O", "Hf", "Hf", "Hf", "Hf", "Sr", "Sr", "Sr", "Sr"], "cell": [[5.774, 0.0, 0.0], [0.0, 5.774, 0.0], [0.0, 0.0, 8.179095]], "positions": [[1.29915, 1.58785, -0.204481], [4.18615, 1.29915, 0.204481], [1.58785, 4.47485, -0.204481], [4.47485, 4.18615, 0.204481], [0.288695, 0.0, 2.044774], [2.598305, 2.887, 2.044774], [1.29915, 1.58785, 4.294029], [4.18615, 1.29915, 3.885066], [1.58785, 4.47485, 4.294029], [4.47485, 4.18615, 3.885066], [-0.288695, 0.0, 6.134321], [3.175695, 2.887, 6.134321], [0.0, 0.0, 0.0], [2.887, 2.887, 0.0], [0.0, 0.0, 4.089548], [2.887, 2.887, 4.089548], [2.887, 0.0, 2.044774], [0.0, 2.887, 2.044774], [2.887, 0.0, 6.134321], [0.0, 2.887, 6.134321]]}, "structure_after_relaxing_A": {"symbols": ["O", "O", "O", "O", "O", "O", "O", "O", "O", "O", "O", "O", "Hf", "Hf", "Hf", "Hf", "Sr", "Sr", "Sr", "Sr"], "cell": [[5.774, 0.0, 0.0], [0.0, 5.774, 0.0], [0.0, 0.0, 8.171855]], "positions": [[1.25351, 1.634214, 7.875632], [4.14051, 1.252786, 0.296223], [1.63349, 4.521214, 7.875632], [4.52049, 4.139786, 0.296223], [0.398304, 0.085118, 2.042964], [2.488696, 2.972118, 2.042964], [1.25351, 1.634214, 4.38215], [4.14051, 1.252786, 3.789705], [1.63349, 4.521214, 4.38215], [4.52049, 4.139786, 3.789705], [5.375696, -0.085118, 6.128891], [3.285304, 2.801882, 6.128891], [0.0, 0.0, 0.0], [2.887, 2.887, 0.0], [0.0, -0.0, 4.085927], [2.887, 2.887, 4.085927], [2.917182, -0.147593, 2.042964], [-0.030182, 2.739407, 2.042964], [2.856818, 0.147593, 6.128891], [0.030182, 3.034593, 6.128891]]}}, {"material": "KTa₀.₂₅Nb₀.₇₅O₃", "is_an_ordered_model_of_an_alloy": true, "strains_along_the_cell_vectors_in_the_plane_percent": [2.21, 2.21], "principal_strains_in_the_plane_percent": [2.21, 2.21], "strain_along_the_growth_percent": -0.78, "mean_bonds_A": {"Ta–O": 2.019, "Nb–O": 2.022}, "mean_B_O_B_angles_degrees": {"in the plane": 180.0, "across the plane": 180.0}, "electronic_permittivity_r2scan": 5.63, "share_of_exact_exchange": 0.178, "orbitals_of_the_edges_r2scan": {"valence": {"O 2p": 1.0}, "conduction": {"Ta 5d": 0.018, "Nb 4d": 0.982}}, "gap_eV": {"r²SCAN": 1.857, "HSE06": 2.729, "dielectric-dependent hybrid": 2.873, "that hybrid with spin–orbit coupling": 2.853}, "structure_before_relaxing_A": {"symbols": ["O", "O", "O", "O", "O", "O", "O", "O", "O", "O", "O", "O", "Ta", "Nb", "Nb", "Nb", "K", "K", "K", "K"], "cell": [[5.774, 0.0, 0.0], [0.0, 5.774, 0.0], [0.0, 0.0, 7.884775]], "positions": [[1.29915, 1.58785, -0.197117], [4.18615, 1.29915, 0.197117], [1.58785, 4.47485, -0.197117], [4.47485, 4.18615, 0.197117], [0.288704, 0.0, 1.971194], [2.598296, 2.887, 1.971194], [1.29915, 1.58785, 4.139504], [4.18615, 1.29915, 3.745271], [1.58785, 4.47485, 4.139504], [4.47485, 4.18615, 3.745271], [-0.288704, 0.0, 5.913581], [3.175704, 2.887, 5.913581], [0.0, 0.0, 0.0], [2.887, 2.887, 0.0], [0.0, 0.0, 3.942387], [2.887, 2.887, 3.942387], [2.887, 0.0, 1.971194], [0.0, 2.887, 1.971194], [2.887, 0.0, 5.913581], [0.0, 2.887, 5.913581]]}, "structure_after_relaxing_A": {"symbols": ["O", "O", "O", "O", "O", "O", "O", "O", "O", "O", "O", "O", "Ta", "Nb", "Nb", "Nb", "K", "K", "K", "K"], "cell": [[5.774, 0.0, 0.0], [0.0, 5.774, 0.0], [5e-06, -8.9e-05, 7.927012]], "positions": [[1.440023, 1.439957, 7.926949], [4.333986, 1.440046, 6.8e-05], [1.440019, 4.333865, 7.926943], [4.333982, 4.333954, 6.3e-05], [0.000108, 1.2e-05, 1.982945], [2.886897, 2.887, 1.979281], [1.444434, 1.444354, 3.963544], [4.329564, 1.444372, 3.963443], [1.444442, 4.32954, 3.963569], [4.329571, 4.329558, 3.963468], [5.773897, -0.0001, 5.944066], [2.887108, 2.886911, 5.947731], [0.0, -0.0, -0.0], [2.887, 2.887, -0.0], [3e-06, -4.4e-05, 3.963506], [2.887003, 2.886956, 3.963506], [2.887022, -4.3e-05, 1.985108], [-1.7e-05, 2.886979, 1.98515], [2.886984, -4.5e-05, 5.941904], [2.3e-05, 2.886932, 5.941862]]}}], "superlattice": {"thicknesses_A": {"KTa₀.₂₅Nb₀.₇₅O₃": 21.8, "SrHfO₃": 26.6}, "atoms_held": [1, 3, 6, 8, 11, 14, 17, 20, 23, 26, 29, 31, 34, 36, 39, 42, 45, 48, 51, 53, 56, 59, 63, 66, 70, 73, 76, 79, 82, 85, 89, 92, 95, 98, 102, 105, 108, 111, 115, 118], "structure_before_relaxing_A": {"symbols": ["O", "O", "O", "O", "O", "O", "O", "O", "O", "O", "O", "O", "O", "O", "O", "O", "O", "O", "O", "O", "O", "O", "O", "O", "O", "O", "O", "O", "O", "O", "O", "O", "O", "Ta", "Ta", "Ta", "Nb", "Nb", "Nb", "Nb", "Nb", "Nb", "Nb", "Nb", "K", "K", "K", "K", "K", "K", "K", "K", "K", "K", "K", "O", "O", "O", "O", "O", "O", "O", "O", "O", "O", "O", "O", "O", "O", "O", "O", "O", "O", "O", "O", "O", "O", "O", "O", "O", "O", "O", "O", "O", "O", "O", "O", "O", "O", "O", "O", "O", "O", "O", "Hf", "Hf", "Hf", "Hf", "Hf", "Hf", "Hf", "Hf", "Hf", "Hf", "Hf", "Hf", "Hf", "Sr", "Sr", "Sr", "Sr", "Sr", "Sr", "Sr", "Sr", "Sr", "Sr", "Sr", "Sr", "Sr"], "cell": [[5.774, 0.0, 0.0], [0.0, 5.774, 0.0], [1.4e-05, -0.000245, 48.357812]], "positions": [[1.440032, 1.439801, 48.357749], [1.440023, 1.439957, 7.926949], [1.440028, 1.439868, 15.853961], [4.333991, 1.439957, 7.92708], [4.333996, 1.439868, 15.854092], [1.440028, 4.333709, 48.357743], [1.440019, 4.333865, 7.926943], [1.440024, 4.333776, 15.853955], [4.333987, 4.333865, 7.927075], [4.333992, 4.333776, 15.854087], [0.000108, 1.2e-05, 1.982945], [0.000113, 5.773923, 9.909957], [0.000118, 5.773834, 17.836969], [2.886897, 2.887, 1.979281], [2.886902, 2.886911, 9.906293], [2.886907, 2.886822, 17.833305], [1.444434, 1.444354, 3.963544], [1.444439, 1.444265, 11.890556], [1.444444, 1.444176, 19.817568], [4.329564, 1.444372, 3.963443], [4.329569, 1.444283, 11.890455], [4.329574, 1.444194, 19.817467], [1.444442, 4.32954, 3.963569], [1.444447, 4.329451, 11.890581], [1.444452, 4.329362, 19.817593], [4.329571, 4.329558, 3.963468], [4.329576, 4.329469, 11.89048], [4.329581, 4.32938, 19.817492], [5.773897, 5.7739, 5.944066], [5.773902, 5.773811, 13.871078], [2.887108, 2.886911, 5.947731], [2.887113, 2.886822, 13.874743], [2.887118, 2.886733, 21.801755], [-0.0, -0.0, 0.0], [5e-06, 5.773911, 7.927012], [1e-05, 5.773822, 15.854024], [2.887005, 2.886911, 7.927012], [2.88701, 2.886822, 15.854024], [3e-06, 5.773956, 3.963506], [8e-06, 5.773867, 11.890518], [1.3e-05, 5.773778, 19.81753], [2.887003, 2.886956, 3.963506], [2.887008, 2.886867, 11.890518], [2.887013, 2.886778, 19.81753], [2.887022, 5.773957, 1.985108], [2.887027, 5.773868, 9.91212], [2.887032, 5.773779, 17.839132], [5.773983, 2.886979, 1.98515], [5.773988, 2.88689, 9.912162], [5.773993, 2.886801, 17.839174], [2.886984, 5.773955, 5.941904], [2.886989, 5.773866, 13.868916], [2.3e-05, 2.886932, 5.941862], [2.8e-05, 2.886843, 13.868874], [3.3e-05, 2.886754, 21.795886], [1.253524, 1.633969, 23.546024], [1.253524, 1.633969, 31.717879], [1.253524, 1.633969, 39.889734], [4.140524, 1.252541, 24.13847], [4.140524, 1.252541, 32.310325], [4.140524, 1.252541, 40.48218], [4.14051, 1.252786, 0.296223], [1.633504, 4.520969, 23.546024], [1.633504, 4.520969, 31.717879], [1.633504, 4.520969, 39.889734], [4.520504, 4.139541, 24.13847], [4.520504, 4.139541, 32.310325], [4.520504, 4.139541, 40.48218], [4.52049, 4.139786, 0.296223], [0.398318, 0.084873, 25.885211], [0.398318, 0.084873, 34.057066], [0.398318, 0.084873, 42.228921], [2.48871, 2.971873, 25.885211], [2.48871, 2.971873, 34.057066], [2.48871, 2.971873, 42.228921], [1.253524, 1.633969, 28.224397], [1.253524, 1.633969, 36.396252], [1.253524, 1.633969, 44.568107], [4.140524, 1.252541, 27.631952], [4.140524, 1.252541, 35.803807], [4.140524, 1.252541, 43.975662], [1.633504, 4.520969, 28.224397], [1.633504, 4.520969, 36.396252], [1.633504, 4.520969, 44.568107], [4.520504, 4.139541, 27.631952], [4.520504, 4.139541, 35.803807], [4.520504, 4.139541, 43.975662], [5.37571, 5.688637, 21.799283], [5.37571, 5.688637, 29.971138], [5.37571, 5.688637, 38.142993], [5.37571, 5.688637, 46.314848], [3.285318, 2.801637, 29.971138], [3.285318, 2.801637, 38.142993], [3.285318, 2.801637, 46.314848], [1.4e-05, 5.773755, 23.842247], [1.4e-05, 5.773755, 32.014102], [1.4e-05, 5.773755, 40.185957], [2.887014, 2.886755, 23.842247], [2.887014, 2.886755, 32.014102], [2.887014, 2.886755, 40.185957], [2.887, 2.887, 0.0], [1.4e-05, 5.773755, 27.928174], [1.4e-05, 5.773755, 36.100029], [1.4e-05, 5.773755, 44.271884], [2.887014, 2.886755, 27.928174], [2.887014, 2.886755, 36.100029], [2.887014, 2.886755, 44.271884], [2.917196, 5.626162, 25.885211], [2.917196, 5.626162, 34.057066], [2.917196, 5.626162, 42.228921], [5.743832, 2.739162, 25.885211], [5.743832, 2.739162, 34.057066], [5.743832, 2.739162, 42.228921], [2.856832, 0.147348, 21.799283], [2.856832, 0.147348, 29.971138], [2.856832, 0.147348, 38.142993], [2.856832, 0.147348, 46.314848], [0.030196, 3.034348, 29.971138], [0.030196, 3.034348, 38.142993], [0.030196, 3.034348, 46.314848]]}, "structure_after_relaxing_A": {"symbols": ["O", "O", "O", "O", "O", "O", "O", "O", "O", "O", "O", "O", "O", "O", "O", "O", "O", "O", "O", "O", "O", "O", "O", "O", "O", "O", "O", "O", "O", "O", "O", "O", "O", "Ta", "Ta", "Ta", "Nb", "Nb", "Nb", "Nb", "Nb", "Nb", "Nb", "Nb", "K", "K", "K", "K", "K", "K", "K", "K", "K", "K", "K", "O", "O", "O", "O", "O", "O", "O", "O", "O", "O", "O", "O", "O", "O", "O", "O", "O", "O", "O", "O", "O", "O", "O", "O", "O", "O", "O", "O", "O", "O", "O", "O", "O", "O", "O", "O", "O", "O", "O", "Hf", "Hf", "Hf", "Hf", "Hf", "Hf", "Hf", "Hf", "Hf", "Hf", "Hf", "Hf", "Hf", "Sr", "Sr", "Sr", "Sr", "Sr", "Sr", "Sr", "Sr", "Sr", "Sr", "Sr", "Sr", "Sr"], "cell": [[5.774, 0.0, 0.0], [0.0, 5.774, 0.0], [1.4e-05, -0.000245, 48.357812]], "positions": [[1.404636, 1.409184, 48.112529], [1.440023, 1.439957, 7.926949], [1.411001, 1.415836, 15.847087], [4.333991, 1.439957, 7.92708], [4.306309, 1.467572, 15.864608], [1.401294, 4.36769, 48.108001], [1.440019, 4.333865, 7.926943], [1.41203, 4.359487, 15.843162], [4.333987, 4.333865, 7.927075], [4.305699, 4.308118, 15.861176], [0.091052, -0.003938, 1.958276], [0.000113, 5.773923, 9.909957], [-0.016128, 5.766974, 17.836238], [2.864722, 2.885048, 2.035291], [2.886902, 2.886911, 9.906293], [2.804112, 2.892295, 17.818586], [1.464728, 1.468144, 3.996737], [1.444439, 1.444265, 11.890556], [1.448262, 1.39098, 19.892182], [4.367227, 1.410419, 3.948333], [4.329569, 1.444283, 11.890455], [4.300676, 1.464126, 19.748356], [1.46492, 4.309998, 3.997308], [1.444447, 4.329451, 11.890581], [1.439866, 4.380404, 19.901343], [4.365982, 4.367768, 3.949317], [4.329576, 4.329469, 11.89048], [4.276577, 4.340809, 19.777881], [5.783513, 5.774581, 5.945795], [5.773902, 5.773811, 13.871078], [2.929268, 2.887379, 5.963245], [2.887113, 2.886822, 13.874743], [2.988418, 2.833297, 21.735268], [-0.038335, 0.023271, -0.007597], [5e-06, 5.773911, 7.927012], [0.16296, 5.774207, 15.851504], [2.887005, 2.886911, 7.927012], [3.055197, 2.888255, 15.855319], [-0.182298, 5.775301, 3.97539], [8e-06, 5.773867, 11.890518], [0.167816, 5.780529, 19.820629], [2.681422, 2.888844, 3.96471], [2.887008, 2.886867, 11.890518], [3.079199, 2.897181, 19.808567], [2.832681, 5.78495, 1.998094], [2.887027, 5.773868, 9.91212], [2.968643, 5.778201, 17.802306], [5.700509, 2.898309, 1.999473], [5.773988, 2.88689, 9.912162], [5.87616, 2.88939, 17.825545], [2.842654, 5.774507, 5.971741], [2.886989, 5.773866, 13.868916], [-0.054525, 2.887178, 5.970547], [2.8e-05, 2.886843, 13.868874], [0.062134, 2.915214, 21.824455], [1.317713, 1.58855, 23.731926], [1.253524, 1.633969, 31.717879], [1.250297, 1.635665, 39.897266], [4.175939, 1.263381, 24.020723], [4.140524, 1.252541, 32.310325], [4.134858, 1.245754, 40.477823], [4.373414, 1.419919, -0.006651], [1.708433, 4.569511, 23.612192], [1.633504, 4.520969, 31.717879], [1.636287, 4.523606, 39.894735], [4.511677, 4.170271, 24.088202], [4.520504, 4.139541, 32.310325], [4.52666, 4.132947, 40.477385], [4.350938, 4.380799, -0.018627], [0.350166, 0.036529, 25.887296], [0.398318, 0.084873, 34.057066], [0.374821, 0.079616, 42.228808], [2.538813, 2.989897, 25.88775], [2.48871, 2.971873, 34.057066], [2.510637, 2.972226, 42.222938], [1.251905, 1.63822, 28.197569], [1.253524, 1.633969, 36.396252], [1.193136, 1.688067, 44.506204], [4.134065, 1.240806, 27.631394], [4.140524, 1.252541, 35.803807], [4.105684, 1.213982, 44.035228], [1.644015, 4.525314, 28.224205], [1.633504, 4.520969, 36.396252], [1.686596, 4.573621, 44.513106], [4.545682, 4.116916, 27.662598], [4.520504, 4.139541, 35.803807], [4.554005, 4.105983, 44.045783], [5.550492, 5.776891, 21.725026], [5.378727, 5.695079, 29.973982], [5.37571, 5.688637, 38.142993], [5.522026, 5.744768, 46.335801], [3.283706, 2.793216, 29.974162], [3.285318, 2.801637, 38.142993], [3.162585, 2.825437, 46.304755], [0.053293, 5.75194, 23.85426], [1.4e-05, 5.773755, 32.014102], [-0.003898, 5.773047, 40.180592], [2.882085, 2.883492, 23.86245], [2.887014, 2.886755, 32.014102], [2.890544, 2.886356, 40.180439], [2.873721, 2.913889, -0.017138], [-0.002505, 5.771644, 27.932439], [1.4e-05, 5.773755, 36.100029], [0.017756, 5.764331, 44.264666], [2.898966, 2.893082, 27.932952], [2.887014, 2.886755, 36.100029], [2.8666, 2.875444, 44.264581], [2.917102, 5.654211, 25.838298], [2.917196, 5.626162, 34.057066], [2.911492, 5.622607, 42.235469], [5.761227, 2.74817, 25.861183], [5.743832, 2.739162, 34.057066], [5.749305, 2.737103, 42.237643], [2.976391, 0.070518, 21.834441], [2.858013, 0.15008, 29.966249], [2.856832, 0.147348, 38.142993], [2.892928, 0.0733, 46.353737], [0.033327, 3.033345, 29.960849], [0.030196, 3.034348, 38.142993], [-0.03098, 2.952741, 46.352931]]}}, "run_times": ["r²SCAN relaxation of a strained layer in the DFT code, 4 runs (20 atoms): 24 to 80 s each on 16 vCPUs (AMD EPYC, Intel Xeon).", "r²SCAN bands and permittivity of a strained layer in the DFT code (20 atoms): 73 s on 16 vCPUs (AMD EPYC).", "r²SCAN, HSE06, dielectric-dependent hybrid and spin–orbit levels of a strained layer in the DFT code, 2 runs (20 atoms): 176 to 260 s each on 16 vCPUs (AMD EPYC).", "r²SCAN bands and permittivity of a strained layer in the DFT code (20 atoms): 660 s on 16 vCPUs (Intel Xeon).", "r²SCAN relaxation of the superlattice (120 atoms): 973 s on 16 vCPUs (Intel Xeon)."]}